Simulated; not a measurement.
{"formula": "Bi2O3(SeO4)", "space_group": "P1", "property": "Bader charges", "method": {"name": "r²SCAN, with Bader's analysis of the density", "program": "our DFT code", "known_error": "In our tests on over 100 crystals, our DFT code's and VASP's mean charges of an element differed by 0.01 e in the median, and by about 0.3 e at most, in perchlorates, where our DFT code's match a calculation with all the electrons."}, "notes": ["Sites are numbered by element in the order of the structure's list, and are given only where an element's atoms differ by 0.05 e or more.", "A Bader charge is not an oxidation state: in a salt it's usually smaller, and in an alloy it also counts how the atoms share the space.", "Our own script averages the atoms' charges, and gives any maximum of the density on a bond between two like atoms of a non-metal or metalloid to those atoms.", "The values leave out spin–orbit coupling.", "The remaining notes are on the crystal's structure and ground state.", "Where the moments lie on non-metals, the gap in r²SCAN can be far narrower than a hybrid functional's.", "r²SCAN can choose the wrong magnetic order, or give one to a crystal that really has none."], "caution": "The crystal's structure or ground state is in some doubt; see the notes after the results.", "values": {"mean_charges_e": {"Bi": 2.2, "Se": 2.94, "O": -1.05}, "charges_of_unlike_sites_e": {"Bi1": 2.07, "Bi2": 2.08, "Bi3": 2.08, "Bi4": 2.06, "Bi5": 2.57, "Bi6": 2.09, "Bi7": 2.09, "Bi8": 2.57, "O1": -0.92, "O2": -1.09, "O3": -1.09, "O4": -0.91, "O5": -1.14, "O6": -1.09, "O7": -1.04, "O8": -0.84, "O9": -1.14, "O10": -1.12, "O11": -0.81, "O12": -1.12, "O13": -1.08, "O14": -1.12, "O15": -1.11, "O16": -1.09, "O17": -1.09, "O18": -1.11, "O19": -1.12, "O20": -1.08, "O21": -1.11, "O22": -0.8, "O23": -1.12, "O24": -1.14, "O25": -1.04, "O26": -0.83, "O27": -1.09, "O28": -1.14}, "mean_basin_volumes_Å3": {"Bi": 17.5, "Se": 8.2, "O": 14.6}}, "structure": {"cell": {"a": 5.902, "b": 8.002, "c": 12.654, "alpha": 89.99, "beta": 90, "gamma": 77.17}, "sites": [["Bi", "1a", 0, 0, 0], ["Bi", "1a", 0.0547, 0.2858, 0.2572], ["Bi", "1a", 0.1538, 0.6873, 0.7573], ["Bi", "1a", 0.2127, 0.9711, 0.4995], ["Bi", "1a", 0.5076, 0.9957, 0.735], ["Bi", "1a", 0.5641, 0.3025, 0.4725], ["Bi", "1a", 0.6445, 0.6706, 0.9725], ["Bi", "1a", 0.7015, 0.9767, 0.2348], ["Se", "1a", 0.3519, 0.3005, 0.9511], ["Se", "1a", 0.4114, 0.6257, 0.2307], ["Se", "1a", 0.7993, 0.3457, 0.7308], ["Se", "1a", 0.8584, 0.6722, 0.4507], ["O", "1a", 0.0338, 0.3225, 0.6574], ["O", "1a", 0.0804, 0.6677, 0.5286], ["O", "1a", 0.1312, 0.3017, 0.0293], ["O", "1a", 0.178, 0.6491, 0.1562], ["O", "1a", 0.2267, 0.9078, 0.6715], ["O", "1a", 0.2951, 0.1791, 0.8478], ["O", "1a", 0.3074, 0.1627, 0.3751], ["O", "1a", 0.3079, 0.8096, 0.0436], ["O", "1a", 0.35, 0.4949, 0.9076], ["O", "1a", 0.3598, 0.51, 0.3308], ["O", "1a", 0.418, 0.1702, 0.2008], ["O", "1a", 0.4195, 0.8202, 0.8491], ["O", "1a", 0.4439, 0.8166, 0.2801], ["O", "1a", 0.4594, 0.1013, 0.5802], ["O", "1a", 0.5615, 0.4323, 0.666], ["O", "1a", 0.6027, 0.2213, 0.0044], ["O", "1a", 0.6091, 0.752, 0.5052], ["O", "1a", 0.6496, 0.5386, 0.1664], ["O", "1a", 0.7533, 0.8698, 0.0804], ["O", "1a", 0.7676, 0.1535, 0.7789], ["O", "1a", 0.7882, 0.1529, 0.3489], ["O", "1a", 0.7898, 0.8003, 0.7007], ["O", "1a", 0.8475, 0.4609, 0.8318], ["O", "1a", 0.8553, 0.4798, 0.4055], ["O", "1a", 0.9009, 0.8105, 0.8749], ["O", "1a", 0.9082, 0.1681, 0.5385], ["O", "1a", 0.9155, 0.795, 0.3481], ["O", "1a", 0.9811, 0.0658, 0.1714]], "relaxed_in": "r²SCAN", "starting_structure": "a calculated one from the Materials Project"}, "ground_state": {"method": "r²SCAN", "program": "our DFT code", "energy_above_hull_meV_per_atom": 201, "magnetic_order": "ferrimagnetic", "kind_of_order_is_decided_in_this_method": false}, "notes_on_the_results": {"notes": ["The remaining notes are on the crystal's structure and ground state.", "The crystal's structure is within 0.1 Å of space group P2_1.", "The crystal's relaxation began in space group P2_1/c with 40 atoms in the primitive cell, and didn't keep that symmetry.", "Started from a learned potential's guess instead, DFT relaxes the crystal into another form, with space group P2_1/c and 14.99 Å³ per atom, which is 108 meV per atom lower.", "Another structure of this formula, one from the Materials Project in space group P2_1/c, lies 117 meV per atom below the crystal.", "The magnetic order is undecided, since a start with parallel spins from this structure ends lower.", "Against the structure on which the magnetic orders were first compared, the lowest one's relaxation shifts atoms by up to 0.54 Å.", "Relaxed from the crystal's structure, a start with parallel spins ends as low or lower, so the magnetic order is in doubt."]}, "run_times": {"this_property": ["Our DFT code, r²SCAN single point with Bader charges (40 atoms, 80 k-points, spin-polarised): 3.5 min on 16 vCPUs (AMD EPYC)."]}}